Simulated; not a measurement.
{"formula": "Y6GaTe5", "space_group": "C2/m", "property": "surface energy and work function", "of": {"face": "(0 1 0)", "termination": "Te, with Te at 0.14 Å and 2 Y at 0.27 Å beneath it as cut"}, "method": {"name": "r²SCAN+rVV10 on a slab", "program": "dft", "known_error": "In our r²SCAN tests, work functions were 0.2 eV too low on average and up to 0.7 (37 faces of 16 crystals), and five elements' mean surface energies within 21% of measurement; compounds' are untested."}, "notes": ["The surface stress is rough: in our test on one face of a metal, it went from 0.8 to 1.9 N/m with the mesh and the thickness.", "The cut breaks 15.1 Y–Te (3.08 to 3.20 Å) bonds per nm², for the two new faces together.", "The slab is bare and stoichiometric. A learned potential (PET-OMat) chose its cut and starting positions, from which r²SCAN+rVV10 relaxed it. A reconstruction may have been missed, and no other thickness was tried.", "The values leave out spin–orbit coupling."], "values": {"surface_energy_J_per_m2": 0.85, "work_function_eV": 2.97, "tensile_surface_stress_averaged_over_directions_N_per_m": 0.9, "outer_atoms_move_out_from_slab_middle_A": {"Te": 0.06}}, "structure": {"cell": {"a": 7.507, "b": 12.948, "c": 7.498, "beta": 109.34}, "sites": [["Y", "4i", 0.2271, 0, 0.7612], ["Y", "8j", 0.2311, 0.1547, 0.2319], ["Ga", "2a", 0, 0, 0], ["Te", "2d", 0, 0.5, 0.5], ["Te", "4g", 0, 0.3355, 0], ["Te", "4h", 0, 0.1756, 0.5]], "relaxed_in": "r²SCAN+rVV10", "starting_structure": "a calculated one from the Alexandria database", "slab": {"atoms": 24, "thickness_A": 12.9, "surface_cell": {"a": 7.5, "b": 7.51, "gamma": 70.7}}}, "ground_state": {"method": "r²SCAN+rVV10", "program": "dft", "energy_above_hull_meV_per_atom": 0, "magnetic_order": "none"}, "run_times": {"this_property": ["The learned potential PET-OMat, first guess at the structure, which DFT may not use (12 atoms): 10 s on 4 vCPUs (Intel Xeon).", "The learned potential PET-OMat, screening and relaxations of candidate slabs, 3 runs (at most 112 atoms): from 34 s (1 face) to 3.4 min (17 faces) on 16 vCPUs, summing to 4.8 min.", "r²SCAN+rVV10 relaxation in a fixed cell, 3 runs (cell with vacuum, 5 steps): from 19 s (24 atoms, 25 k-points) to 57 s (48 atoms, 12 k-points) on 16 vCPUs (AMD EPYC), summing to 2.1 min.", "r²SCAN+rVV10 single point, 6 runs: from 41 s (24 atoms, 64 k-points, cell with vacuum) to 84 s (48 atoms, 35 k-points, cell with vacuum) on 16 vCPUs (AMD EPYC), summing to 5.5 min.", "Together these used 3.3 vCPU-hours.", "These runs were for 3 cuts of its faces together."]}}